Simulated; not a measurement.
{"formula": "K2Bi(CO3)(PO4)", "space_group": "P2_1/m", "property": "spin–orbit splittings at the band edges", "method": {"name": "r²SCAN with spin–orbit coupling", "program": "dft", "known_error": "In our tests on 11 semiconductors with no atom heavier than tellurium, r²SCAN's split-off energies were typically 5% under the measured ones (in Carrier and Wei, arXiv:cond-mat/0403409), while its gaps are usually too narrow, and its spin splittings have had only one test against measurement (Sakano et al., arXiv:1205.3005)."}, "notes": ["The bands, and so the gap, were made self-consistent with spin–orbit coupling, with no atom moved.", "The crystal has an inversion, which with time reversal keeps every level twofold, so no band's spins are split.", "Coordinates of k are in the reciprocal axes of the conventional cell.", "The remaining notes are on the crystal's structure and ground state.", "With spin–orbit coupling a gap in r²SCAN is usually too narrow, so it needn't be nearer the real one than the gap without."], "structure": {"cell": {"a": 5.898, "b": 7.091, "c": 9.833, "beta": 91.49}, "sites": [["K", "4f", 0.2617, 0.0151, 0.2164], ["Bi", "2e", 0.1862, 0.25, 0.6062], ["C", "2e", 0.2527, 0.25, 0.8835], ["P", "2e", 0.7413, 0.25, 0.4161], ["O", "2e", 0.0546, 0.25, 0.8181], ["O", "2e", 0.2702, 0.25, 0.0094], ["O", "2e", 0.4849, 0.25, 0.3942], ["O", "2e", 0.4258, 0.25, 0.8033], ["O", "2e", 0.8007, 0.25, 0.5729], ["O", "4f", 0.144, 0.5745, 0.6467]], "relaxed_in": "r²SCAN", "starting_structure": "a calculated one from the Materials Project"}, "values": {"r²SCAN_gap_without_the_coupling_eV": 4.45, "r²SCAN_gap_with_the_coupling_eV": 3.64, "valence_top_at": "near k = (0, 0.46, 0)", "conduction_bottom_at": "near k = (0.5, 0.42, 0)", "valence_spin_splitting_meV": 0, "valence_spin_splitting_coefficient_α_eV_Å": 0, "conduction_spin_splitting_meV": 0, "conduction_spin_splitting_coefficient_α_eV_Å": 0}, "ground_state": {"method": "r²SCAN", "program": "dft", "energy_above_hull_meV_per_atom": 10, "magnetic_order": "none"}, "notes_on_the_results": {"notes": ["Without the coupling, neither edge is a threefold level that lies clear of the other bands, so no split-off energy is given.", "The remaining notes are on the crystal's structure and ground state.", "Without spin–orbit coupling, a wide gap in r²SCAN of an oxide of Bi is typically within about 10% of the measured edge of absorption."]}, "run_times": {"this_property": ["r²SCAN+SOC single point with band energies (24 atoms, 24 k-points, with a search for the band edges over many further k-points): 20 s on 16 vCPUs (Intel Xeon)."]}}